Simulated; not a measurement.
{"step": "C2H2* → 2 CH*", "covered_by": "N*, 16 in the cell, or 11.8 a nm²", "face": "Mo₃Si(110)", "about": "Part of a network of reactions for the thermal atomic layer deposition of Mo3Si on itself. The slab was cut from the crystal at rev-vdW-DF2's lattice (a = 4.891 Å), and is 6.7 Å thick, with its lowest 44% of atoms held and Si outermost. In rev-vdW-DF2 it had the lowest surface energy of 15 endings of 5 low-index faces that aren't polar, each in its smallest cell, at chemical potentials midway between those of the film's equilibria with its two neighbouring solids. In rev-vdW-DF2's tests of this slab with Cl, CO and an adatom, a finer k-mesh than the energies' moved an energy of adsorption by up to 0.008 eV (0.5%), a wider cell (where the site was the same) by 0.005 eV (0.3%), and more held layers by 0.05 eV (3.1%), where the percentages are of those energies' mean size.", "method": "Plane-wave PAW DFT in our DFT code. rev-vdW-DF2 made the structures and vibrations, from starts that learned potentials proposed, and r²SCAN+rVV10, optB88-vdW and RPBE are single points on those structures. optB88-vdW is close kin to rev-vdW-DF2, so their agreement shows little. RPBE has no dispersion, so it binds large fragments too weakly, to the slab and to each other. A star marks what is adsorbed. Energies are electronic, with no zero-point energy unless they say so. PET-MAD ran with D3 dispersion. The slab is Mo48Si24, with its lowest 32 atoms held, in a cell of 1.35 nm² by 22.5 Å, with a dipole correction. Its k-mesh is 2×2 shifted for structures and 3×3 shifted for energies, which are extrapolated from a Gaussian smearing of 0.2 eV. Each energy had a search for lower electronic states. rev-vdW-DF2's also tested for a magnet, and the other methods have spin only where it found one. In a bond or a structure the slab's atoms are marked (s) and the layer's (l), and z is from the slab's highest atom under the layer alone. Atoms count as bonded within 1.22 times the sum of their covalent radii plus 0.1 Å, and hollows of different stacking aren't told apart. Wavenumbers are with the slab held still, so by the reduced mass the stretch of a bond to one of its atoms is too low, by up to about half where that atom is much the lighter. The layer is held still too, so the stretch of a heavy atom's bond to one of its light atoms can be several times too low. The layer's copies are spectators, and whatever the equation names is added to them. Every structure has that same count, which stay whole on the slab but are arranged anew, and its energy is taken against the layer alone, as its own search arranged it, which needn't be the lowest way. What is added can squeeze the spectators into the rest of a small cell, which can cost more than on a wide face at this coverage. Only a metal atom that is added, bare or in a complex, may bond to spectators, and not if one of its ligands is their like. Any other bond to one counts as another species, and so as another step. Whether such a layer would form, or last at a process's temperature, isn't tested here. Each reactant and product is at its lowest found, in a cell of its own with the whole layer.", "the_layer_alone_in_rev-vdW-DF2": {"copies_by_their_bonds": {"N to 2 Mo and 2 Si": 7, "N to 2 Mo and 1 Si": 3, "N to 4 Mo": 2, "N to 1 Mo and 1 Si": 2, "N to 3 Mo and 1 Si": 2}, "copies_under_a_slab_atom": 1, "it_rebuilds_the_face": "It moves atoms of the slab by up to about 1.5 Å."}, "search": "The learned potential PET-MAD began 18 scans and 40 guesses with the bonds half made, tried tops in 96 further arrangements of the spectators, and refined the lowest. DFT tried 3 of its lowest paths, and a lower one may exist. Moves between sites, of the spectators too, are taken to be faster than the step.", "known_errors": ["Against 15 barriers of small molecules on Ru, Rh, Ir and NiAl, derived from measurements (three are those of functionals that match molecular beams, one of them RPBE), the mean absolute error was 0.41 eV (46% of the mean size) in rev-vdW-DF2, 0.50 (55%) in r²SCAN+rVV10, 0.35 (39%) in optB88-vdW and 0.16 (18%) in RPBE. On average rev-vdW-DF2 put the 7 from the gas 0.56 eV (77%) too low, the 5 splittings on the surface 0.29 eV (31%) too low and the 3 recombinations 0.28 eV (22%) too high. In rev-vdW-DF2, 29 differences between them of over 0.2 eV (0.87 on average) were 58% off, and 86% had the right sign. So rev-vdW-DF2 missed our pass mark (0.2 eV and 25%, with differences under 50% off and 85% right in sign). RPBE met it. Trends between faces are barely tested. No measured case had a halogen, a precursor or a large ligand, or was on Mo or a silicide.", "That check is of clean faces. Among spectators only two values were checked, water's binding among O on Ru and CO's barrier to burning among O on Rh (with 0.44 of a layer, against the measured 0.5), and the mean absolute error was 0.18 eV (20% of the mean size) in rev-vdW-DF2, 0.33 (37%) in r²SCAN+rVV10, 0.18 (21%) in optB88-vdW and 0.27 (30%) in RPBE. These are too few for a pass.", "A lower arrangement may exist. A fragment that is no step's reactant has seldom had such a start.", "Of 161 random states and tops on covered faces, a search twice as long from another seed found one lower by over 0.1 eV for 29 (18%), by 1.12 eV at most, and only a higher one for 25. It found one for 1 of the 2 that had none.", "In 14 random cases with no spin in the narrower cells, VASP's r²SCAN+rVV10 gave the saddles' heights over their two ends within 0.008 eV of this program's on average (1.0% of their mean size), and 0.04 eV at worst."], "outcome": "The top is a saddle that was converged on DFT's forces, with a negative curvature along its mode. DFT relaxations from its two sides gave the structures before and after it. Those could stop at 0.05 eV/Å, so either may be a shelf and no true minimum.", "top_above_the_reactants_eV": {"covered": {"rev-vdW-DF2": 1.31, "r²SCAN+rVV10": 1.06, "optB88-vdW": 1.46, "RPBE": 0.98, "range": "0.48 eV, 40% of their mean size (0.40 eV without RPBE)"}, "clean": {"rev-vdW-DF2": 0.96, "r²SCAN+rVV10": 1.06, "optB88-vdW": 1.02, "RPBE": 1.04}}, "top_above_the_free_molecule_eV": {"covered": {"r²SCAN+rVV10": -1.4, "optB88-vdW": -0.89, "RPBE": -0.42, "signs": "agree"}, "clean": {"rev-vdW-DF2": -1.34, "r²SCAN+rVV10": -1.35, "optB88-vdW": -1.18, "RPBE": -0.61}}, "top_above_the_products_eV": {"covered": {"rev-vdW-DF2": 1.96, "r²SCAN+rVV10": 2.34, "optB88-vdW": 1.92, "RPBE": 1.88, "range": "0.46 eV, 23% of their mean size (0.42 eV without RPBE)"}, "clean": {"rev-vdW-DF2": 0.58, "r²SCAN+rVV10": 0.61, "optB88-vdW": 0.62, "RPBE": 0.59}}, "reaction_energy_eV": {"covered": {"rev-vdW-DF2": -0.66, "r²SCAN+rVV10": -1.29, "optB88-vdW": -0.46, "RPBE": -0.91, "range": "0.83 eV, 100% of their mean size (0.83 eV without RPBE)", "signs": "agree"}, "clean": {"rev-vdW-DF2": 0.38, "r²SCAN+rVV10": 0.45, "optB88-vdW": 0.4, "RPBE": 0.45}}, "rise_of_the_top_from_the_clean_face_eV": {"r²SCAN+rVV10": -0.05, "optB88-vdW": 0.29, "RPBE": 0.19, "signs": "differ"}, "rates": {"about": "By transition-state theory, at kT/h over the highest in free energy of the top and the two sides, with no tunnelling, diffusion or count of equivalent paths. Where two fragments meet, a constant is per site, and is to be multiplied by both coverages. The adsorbate's atoms vibrate harmonically on a rigid slab, with imaginary modes and those under 50 cm⁻¹ raised to that, which understates the entropy of what is loosely bound. They leave out the layer's own vibrations and the entropy of its arrangements.", "°C": [200, 300, 400], "forward": {"rev-vdW-DF2_zero_point_change_to_the_top_eV": -0.08, "rev-vdW-DF2_prefactor_over_the_top_at_300_°C_per_s": "4.7e+12", "log10_rate_constant_per_s": {"rev-vdW-DF2": [-0.4, 1.9, 3.6], "r²SCAN+rVV10": [2.3, 4.1, 5.4], "optB88-vdW": [-2.0, 0.6, 2.4], "RPBE": [3.1, 4.8, 6.0], "range": [5.1, 4.2, 3.6], "range_without_RPBE": [4.3, 3.5, 3.0]}}, "backward": {"rev-vdW-DF2_zero_point_change_to_the_top_eV": -0.04, "rev-vdW-DF2_prefactor_over_the_top_at_300_°C_per_s": "1.2e+13", "log10_rate_constant_per_s": {"rev-vdW-DF2": [-7.4, -3.8, -1.2], "r²SCAN+rVV10": [-11.5, -7.2, -4.1], "optB88-vdW": [-6.9, -3.4, -0.9], "RPBE": [-6.6, -3.1, -0.7], "range": [4.9, 4.1, 3.4], "range_without_RPBE": [4.6, 3.8, 3.2]}}, "from_the_gas": {"about": "Of an ideal gas that is trapped at every collision, and then either leaves or takes this step, on 15 sites a nm². It assumes a free way to where the path begins, which may be a ready hole in the layer, so the real chance may be orders of magnitude lower.", "collisions_per_site_and_s_at_10_Pa": [16000.0, 14000.0, 13000.0], "log10_chance_per_collision_if_the_way_in_is_free": {"rev-vdW-DF2": [0.0, 0.0, 0.0], "r²SCAN+rVV10": [0.0, 0.0, 0.0], "optB88-vdW": [0.0, 0.0, 0.0], "RPBE": [-0.2, -0.7, -1.1], "range": [0.2, 0.7, 1.1], "range_without_RPBE": [0.0, 0.0, 0.0]}}}, "in_rev-vdW-DF2": {"apart": {"C2H2*": "C to 1 Si; C to 1 Mo", "CH*": "C to 1 Mo and 2 Si"}, "along_the_path": {"before": {"eV_against_the_top_on_the_structures_mesh": -0.93, "parting_C1–C3_Å": 1.36, "bonded": "C to 1 Si; C to 1 Mo"}, "top": {"eV_against_the_top_on_the_structures_mesh": 0.0, "parting_C1–C3_Å": 1.84, "bonded": "C to 2 Mo and 1 Si (×2)"}, "after": {"eV_against_the_top_on_the_structures_mesh": -0.99, "parting_C1–C3_Å": 2.8, "bonded": "C to 2 Mo and 1 Si (×2)"}}, "at_the_top": {"bonds_to_the_slab_Å": {"C1–Si(s)": [1.89], "C1–Mo(s)": [2.16, 2.3], "C3–Si(s)": [2.0], "C3–Mo(s)": [2.14, 2.26]}, "own_bonds_Å": {"C1–H2": 1.1, "C1–C3": 1.84, "C3–H4": 1.09}, "bader_charge_e": -1.91, "bader_charges_e": {"C1": -1.12, "H2": 0.07, "C3": -0.94, "H4": 0.08}, "work_function_eV": {"the_layer_alone": 5.32, "with_it": 5.04}, "wavenumbers_cm-1": "436i 338 381 474 475 552 725 776 1016 1068 2986 3043", "to_the_nearest_spectators_Å": ["C1–N(l) 2.67", "C1–N(l) 3.13", "C1–N(l) 3.17"], "structure_Å": "C1 0.00 0.00 0.27; H2 0.04 -0.11 1.37; C3 1.82 0.25 0.18; H4 2.09 0.01 1.22; Mo(s) 1.19 -1.01 -1.42; Mo(s) 0.50 1.92 -0.59; Si(s) -1.46 -0.99 -0.41; Si(s) 3.20 1.44 -0.64; N(l) -1.23 1.56 -1.52; N(l) 1.19 -2.83 -0.31; N(l) -3.09 -0.41 -0.32"}}, "doubts": ["The barrier to getting through the layer from the gas has no estimate here, and may be what limits this step."], "notes_on_the_results": {"doubts": ["C2H2*, with the layer, moves an atom of the slab by about 1.48 Å, so it doesn't simply lie on the face as that was cut.", "CH*, with the layer, moves an atom of the slab by about 1.55 Å, so it doesn't simply lie on the face as that was cut.", "The top, with the layer, moves an atom of the slab by about 1.48 Å, so it doesn't simply lie on the face as that was cut."]}, "run_times": ["a search for a fragment's layers with the learned potential PET-MAD (100 atoms): 3,204 s on 16 vCPUs (AMD EPYC).", "anneals by molecular dynamics, and relaxations with a learned potential, and not DFT (88 atoms): 120 s on one shared H100.", "relaxations with a learned potential, and not DFT (88 atoms): 2 s on one shared H100.", "rev-vdW-DF2 relaxation of a slab in our DFT code, 5 runs (88 atoms): 112 to 148 s each on 16 vCPUs (AMD EPYC, Intel Xeon).", "rev-vdW-DF2 single point on a slab in our DFT code, with a search for lower electronic states, 5 runs (88 to 92 atoms): 33 to 954 s each on 16 vCPUs (AMD EPYC, Intel Xeon).", "a search for a fragment's poses with the learned potential PET-MAD (76 atoms): 136 s on 16 vCPUs (AMD EPYC).", "a search for a step's saddles with the learned potential PET-MAD, 2 runs (76 to 92 atoms): 797 to 2,518 s each on 16 vCPUs (AMD EPYC, Intel Xeon).", "a search for a fragment's poses among spectators with the learned potential PET-MAD (92 atoms): 896 s on 16 vCPUs (AMD EPYC).", "rev-vdW-DF2 search for a saddle and its ends in our DFT code, with the learned potential PET-MAD choosing the steps (92 atoms): 993 s on 16 vCPUs (AMD EPYC).", "r²SCAN+rVV10 single point on a slab in our DFT code, with a search for lower electronic states, 3 runs (88 to 92 atoms): 193 to 256 s each on 16 vCPUs (AMD EPYC).", "optB88-vdW single point on a slab in our DFT code, with a search for lower electronic states, 3 runs (88 to 92 atoms): 60 to 74 s each on 16 vCPUs (AMD EPYC, Intel Xeon).", "RPBE single point on a slab in our DFT code, with a search for lower electronic states, 3 runs (88 to 92 atoms): 53 to 63 s each on 16 vCPUs (AMD EPYC).", "rev-vdW-DF2 force constants of an adsorbate by finite differences in our DFT code (92 atoms): 405 s on 16 vCPUs (AMD EPYC)."]}